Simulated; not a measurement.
{"material": "amorphous SiO₂/largely crystalline HfO₂ with an oxide layer of 75% Y and 25% Lu", "family": "dipole layers between amorphous silica and largely crystalline hafnia", "design": {"dopant": "Y", "codopant": "Lu", "share": 25}, "added_cations_1e14_per_cm2": {"Lu": 1.81, "Y": 5.44}, "method": "Learned potentials made this structure. NEP89 quenched the two films, and PET-MAD relaxed them, and then, with every mass set to 25 u, melted the middle of the stack at 5000 K, held it at 3200 K for 4.5 ps, cooled it to 1400 K in 9 ps and then to 100 K, and relaxed it. r²SCAN at 500 eV (PAW, Γ point, dipole correction) then relaxed it for up to 12 steps, towards 0.12 eV/Å. Atoms tagged 0 stayed where the potentials put them, and those tagged 2 moved as one body. The undoped stacks' and crystalline oxides' values were calculated beforehand in the DFT code, with the same PAW files. A threshold shift is the vacuum step of a blank, which is the same stack with a layer of HfO₂, less this stack's.", "check_against_measurements": "This method missed its check: for six elements, differences between mean shifts were 0.32 V off, where 0.25 was allowed and predicting no change gives 0.44. That supports a large change's direction, and not its size. The other quantities are unchecked. No measured shift was compared for Lu. Measured with Y alone, in other stacks: −0.14 V for 0.1 nm of its oxide, and −0.22 V for 0.7 nm (Zheng et al., IEEE Transactions on Electron Devices, 2022).", "limits": "There is no silicon channel, gate metal or fixed charge, and the layer was put at the interface by hand. The potentials have no explicit long-range electrostatics. PET-MAD's energies favour large dipoles more than r²SCAN's do, so it probably exaggerates differences between layers. The slab's free faces can set its gap. The melt's height is fixed by an assumed volume for each oxide, which the added thickness mostly repeats.", "note": "This is one small glass. Its step scatters from glass to glass by 0.6 to 1.2 V, depending on the layer, so only the mean of many is a prediction. A state's shares are as the DFT code divides it among the atoms, and another division would give other shares.", "zero_of_the_shifts": "The blank only adds HfO₂ to HfO₂, which should shift nothing, yet its vacuum step lies 0.26 ± 0.05 V from that of the stack with no layer, for an unknown cause. So the zero of these shifts is unsure by about that much, and those from the blank were mostly more negative than the measured ones.", "threshold_shift_of_all_cells_V": {"mean": -0.288, "standard_error": 0.077, "cells": 128, "mean_from_the_stack_with_no_layer": -0.024}, "r2SCAN": {"vacuum_step_hafnia_less_silica_eV": -0.426, "slab_gap_eV": 3.928, "highest_filled_state_shares": {"Si": 0.0, "O": 0.95, "Hf": 0.04, "Y": 0.0, "Lu": 0.0}, "lowest_empty_state_shares": {"Si": 0.27, "O": 0.67, "Hf": 0.0, "Y": 0.06, "Lu": 0.0}, "threshold_shift_V": -1.407, "largest_force_left_eV_per_angstrom": 0.113, "dopants": {"Lu": {"effective_coordination_number": 5.93, "oxygen_bond_angstrom": 2.298, "share_of_its_oxygens_on_Si": 0.38, "share_of_its_oxygens_on_Hf": 0.69}, "Y": {"effective_coordination_number": 4.72, "oxygen_bond_angstrom": 2.243, "share_of_its_oxygens_on_Si": 0.69, "share_of_its_oxygens_on_Hf": 0.35}}, "Si_O_Si_bridges": 40, "oxygens_on_one_Si": 16, "O_O_bonds": 0}, "structure_from_the_learned_potentials": {"cell_angstrom": [10.5, 10.5, 29.0], "elements": "Si O O O O Si O Si O O O O O O O O Si O O O O Si Si O Si Si Si Si O O O O O O O O O Si O O O Si Si O O O Si O Si Si Si Si O O Si O O O O O O O Si Si O O Si Si O Si O O Hf O O O Hf O O Hf O Hf Hf Hf O O O Hf Hf Hf O O O O O O O O O O O Hf O Hf Hf O O O Hf Hf O Hf O Hf O O O O O Hf Hf O O O O O Hf O O O O Hf Hf O Hf O O O O O O O Hf Hf O O O O O O Y Y Lu O O O O Lu O Y O Y Y Y", "tags": "11111001100110100000000001110111011111111100100110011011011010110000000121211111112121121212121212212222112111111121222221222111221221112222122211111111111111111111", "positions_angstrom": [[2.755, 0.289, 10.966], [7.056, 4.931, 11.814], [4.159, 0.026, 10.271], [2.907, 7.218, 11.395], [4.212, 4.021, 11.953], [8.188, 0.898, 6.684], [1.486, 5.811, 5.035], [3.492, 2.746, 12.539], [2.663, 9.857, 12.278], [5.612, 6.841, 7.031], [10.018, 4.666, 8.294], [9.319, 4.231, 10.798], [9.566, 1.854, 11.898], [2.063, 1.444, 7.655], [8.825, 9.158, 10.193], [3.98, 1.221, 5.706], [5.26, 0.381, 6.277], [0.76, 6.857, 7.35], [5.217, 0.581, 7.878], [10.128, 4.132, 5.788], [8.543, 2.496, 7.01], [6.962, 6.324, 7.83], [1.515, 7.2, 5.944], [6.756, 0.891, 5.872], [4.861, 9.972, 8.986], [1.461, 6.545, 10.997], [9.349, 2.525, 10.426], [2.781, 8.275, 12.711], [9.312, 0.175, 5.71], [2.095, 3.132, 13.347], [4.113, 7.887, 13.525], [1.088, 5.429, 12.141], [3.102, 7.544, 6.158], [9.926, 9.828, 12.417], [4.316, 1.891, 13.68], [2.798, 1.82, 11.393], [6.265, 9.391, 9.582], [9.616, 0.747, 13.152], [1.603, 10.461, 9.881], [10.316, 1.745, 9.301], [6.916, 5.397, 9.248], [6.832, 6.205, 15.459], [1.259, 4.335, 5.748], [4.125, 8.691, 8.293], [1.595, 5.748, 9.606], [7.865, 5.227, 6.964], [2.407, 1.551, 6.025], [8.757, 7.425, 12.282], [6.076, 9.121, 16.197], [0.943, 5.465, 8.171], [9.067, 4.085, 7.043], [7.751, 9.164, 9.003], [8.24, 0.805, 14.023], [0.387, 9.993, 7.574], [9.582, 8.54, 11.497], [0.247, 0.974, 14.335], [1.448, 0.438, 5.329], [7.747, 2.778, 9.947], [8.329, 5.781, 14.978], [7.754, 7.709, 8.263], [5.093, 10.109, 15.383], [8.077, 10.421, 8.029], [7.616, 4.407, 10.387], [1.638, 4.692, 13.55], [0.643, 8.482, 5.391], [5.111, 9.277, 5.952], [0.287, 9.986, 5.951], [4.492, 8.036, 6.836], [2.027, 2.975, 5.291], [0.948, 0.635, 8.575], [1.867, 4.512, 7.251], [0.204, 4.603, 14.275], [8.407, 9.746, 22.427], [0.872, 4.274, 18.072], [4.526, 9.739, 23.913], [7.404, 10.11, 16.509], [10.04, 1.09, 19.824], [6.19, 1.256, 18.766], [8.631, 0.962, 18.308], [2.138, 6.029, 18.157], [10.477, 8.911, 17.819], [4.428, 8.077, 19.685], [0.573, 0.985, 23.524], [1.766, 9.803, 18.159], [7.292, 0.997, 22.143], [8.67, 6.089, 20.356], [0.675, 9.878, 19.99], [5.824, 0.992, 23.537], [7.357, 6.065, 18.799], [3.164, 6.23, 22.432], [0.679, 1.181, 17.806], [1.718, 9.732, 23.951], [5.815, 9.589, 20.092], [4.527, 6.234, 23.914], [3.295, 6.211, 20.208], [1.719, 6.23, 23.951], [8.623, 9.817, 20.285], [6.972, 6.246, 23.965], [1.722, 2.731, 23.95], [0.538, 6.408, 19.51], [4.577, 4.49, 21.949], [0.575, 7.983, 23.528], [4.573, 0.987, 21.952], [0.574, 4.483, 23.527], [2.18, 2.624, 18.337], [3.236, 0.868, 18.37], [4.53, 2.742, 23.906], [5.72, 6.476, 19.817], [7.437, 2.753, 17.949], [9.939, 8.162, 19.629], [3.477, 4.302, 18.27], [4.584, 0.817, 19.87], [6.03, 2.822, 16.439], [10.082, 4.459, 19.815], [9.82, 0.997, 21.94], [3.678, 2.715, 20.243], [9.824, 7.991, 21.944], [4.577, 7.982, 21.955], [9.777, 9.746, 23.898], [5.823, 4.492, 23.539], [8.41, 6.246, 22.432], [2.793, 8.052, 18.37], [7.295, 7.994, 22.147], [6.973, 2.744, 23.959], [6.969, 9.744, 23.956], [8.746, 4.583, 18.226], [4.635, 4.609, 19.9], [8.123, 7.934, 18.558], [2.046, 0.982, 22.136], [9.778, 6.241, 23.906], [8.738, 2.796, 20.231], [8.408, 2.747, 22.428], [3.163, 9.733, 22.434], [3.335, 9.708, 20.327], [7.259, 9.875, 18.713], [2.136, 9.787, 16.129], [9.821, 4.494, 21.943], [2.05, 7.981, 22.142], [7.294, 4.499, 22.148], [2.046, 4.482, 22.137], [0.833, 2.689, 19.992], [9.78, 2.742, 23.9], [5.826, 7.99, 23.541], [3.162, 2.734, 22.429], [1.005, 6.416, 16.549], [6.358, 4.082, 19.118], [5.596, 8.754, 17.729], [2.94, 5.4, 14.192], [3.674, 6.239, 16.749], [6.548, 7.81, 15.352], [9.08, 5.461, 12.874], [6.254, 1.345, 14.855], [9.496, 0.698, 16.28], [0.401, 7.748, 10.887], [1.505, 7.93, 13.594], [5.733, 5.37, 14.58], [2.706, 2.746, 16.291], [4.321, 4.357, 16.11], [8.824, 2.684, 16.366], [2.543, 7.62, 15.484], [6.575, 5.723, 16.965], [2.434, 1.074, 14.944], [4.849, 5.887, 12.709], [9.977, 4.767, 16.319]]}, "structure_after_r2SCAN": {"cell_angstrom": [10.5, 10.5, 29.0], "elements": "Si O O O O Si O Si O O O O O O O O Si O O O O Si Si O Si Si Si Si O O O O O O O O O Si O O O Si Si O O O Si O Si Si Si Si O O Si O O O O O O O Si Si O O Si Si O Si O O Hf O O O Hf O O Hf O Hf Hf Hf O O O Hf Hf Hf O O O O O O O O O O O Hf O Hf Hf O O O Hf Hf O Hf O Hf O O O O O Hf Hf O O O O O Hf O O O O Hf Hf O Hf O O O O O O O Hf Hf O O O O O O Y Y Lu O O O O Lu O Y O Y Y Y", "tags": "11111001100110100000000001110111011111111100100110011011011010110000000121211111112121121212121212212222112111111121222221222111221221112222122211111111111111111111", "positions_angstrom": [[2.738, 0.318, 10.935], [6.976, 4.84, 11.752], [4.149, -0.028, 10.289], [2.798, 7.306, 11.356], [3.992, 4.165, 11.782], [8.188, 0.898, 6.684], [1.486, 5.811, 5.035], [3.365, 2.851, 12.398], [2.578, 9.95, 12.284], [5.612, 6.841, 7.031], [10.018, 4.666, 8.294], [9.247, 4.202, 10.725], [9.519, 1.826, 11.81], [2.063, 1.444, 7.655], [8.809, 9.229, 10.163], [3.98, 1.221, 5.706], [5.26, 0.381, 6.277], [0.76, 6.857, 7.35], [5.217, 0.581, 7.878], [10.128, 4.132, 5.788], [8.543, 2.496, 7.01], [6.962, 6.324, 7.83], [1.515, 7.2, 5.944], [6.756, 0.891, 5.872], [4.861, 9.972, 8.986], [1.369, 6.592, 10.959], [9.304, 2.504, 10.358], [2.621, 8.352, 12.68], [9.312, 0.175, 5.71], [1.915, 3.139, 13.146], [3.906, 7.934, 13.537], [0.944, 5.487, 12.078], [3.102, 7.544, 6.158], [9.838, 9.814, 12.414], [4.215, 2.075, 13.561], [2.8, 1.874, 11.227], [6.257, 9.381, 9.572], [9.528, 0.759, 13.091], [1.598, 10.438, 9.861], [10.309, 1.745, 9.249], [6.876, 5.379, 9.218], [6.605, 6.315, 15.291], [1.259, 4.335, 5.748], [4.125, 8.691, 8.293], [1.591, 5.763, 9.596], [7.865, 5.227, 6.964], [2.407, 1.551, 6.025], [8.617, 7.433, 12.161], [5.777, 9.232, 15.969], [0.943, 5.465, 8.171], [9.067, 4.085, 7.043], [7.74, 9.168, 8.991], [8.131, 0.853, 13.909], [0.387, 9.993, 7.574], [9.505, 8.553, 11.464], [0.145, 1.011, 14.264], [1.448, 0.438, 5.329], [7.699, 2.731, 9.86], [8.111, 5.867, 14.848], [7.754, 7.709, 8.263], [4.825, 10.255, 15.141], [8.077, 10.421, 8.029], [7.55, 4.345, 10.33], [1.456, 4.676, 13.45], [0.643, 8.482, 5.391], [5.111, 9.277, 5.952], [0.287, 9.986, 5.951], [4.492, 8.036, 6.836], [2.027, 2.975, 5.291], [0.948, 0.635, 8.575], [1.867, 4.512, 7.251], [0.013, 4.571, 14.156], [8.06, 9.833, 22.219], [0.578, 4.347, 17.931], [4.18, 9.826, 23.705], [7.089, 10.228, 16.311], [9.732, 1.173, 19.643], [5.907, 1.356, 18.618], [8.333, 1.017, 18.131], [1.838, 6.09, 18.006], [10.144, 9.119, 17.619], [4.102, 8.156, 19.485], [0.226, 1.072, 23.316], [1.507, 9.912, 18.063], [6.945, 1.084, 21.936], [8.347, 6.182, 20.156], [0.351, 9.936, 19.843], [5.477, 1.079, 23.33], [7.041, 6.156, 18.604], [2.817, 6.317, 22.225], [0.4, 1.275, 17.707], [1.371, 9.819, 23.743], [5.48, 9.662, 19.875], [4.18, 6.321, 23.707], [2.97, 6.287, 20.01], [1.372, 6.317, 23.744], [8.282, 9.897, 20.089], [6.625, 6.333, 23.757], [1.375, 2.818, 23.743], [0.207, 6.51, 19.317], [4.23, 4.577, 21.742], [0.228, 8.07, 23.32], [4.226, 1.074, 21.744], [0.227, 4.57, 23.319], [1.9, 2.716, 18.202], [2.967, 0.963, 18.158], [4.183, 2.829, 23.698], [5.396, 6.572, 19.608], [7.181, 2.832, 17.808], [9.605, 8.267, 19.421], [3.188, 4.384, 18.089], [4.285, 0.905, 19.674], [5.767, 2.916, 16.293], [9.761, 4.552, 19.634], [9.473, 1.084, 21.732], [3.344, 2.798, 20.036], [9.477, 8.078, 21.736], [4.23, 8.069, 21.747], [9.43, 9.833, 23.69], [5.476, 4.579, 23.332], [8.063, 6.333, 22.225], [2.451, 8.119, 18.188], [6.948, 8.081, 21.939], [6.626, 2.83, 23.752], [6.622, 9.831, 23.749], [8.448, 4.684, 18.028], [4.34, 4.702, 19.709], [7.809, 8.026, 18.342], [1.699, 1.069, 21.928], [9.431, 6.328, 23.698], [8.401, 2.881, 19.991], [8.061, 2.834, 22.221], [2.816, 9.82, 22.226], [2.99, 9.805, 20.088], [6.934, 9.959, 18.512], [1.896, 9.869, 16.035], [9.474, 4.581, 21.736], [1.703, 8.068, 21.935], [6.947, 4.586, 21.941], [1.699, 4.569, 21.93], [0.51, 2.782, 19.848], [9.433, 2.829, 23.692], [5.478, 8.077, 23.334], [2.815, 2.821, 22.221], [0.698, 6.478, 16.396], [6.063, 4.187, 18.937], [5.261, 8.867, 17.487], [2.747, 5.375, 14.112], [3.388, 6.332, 16.621], [6.333, 7.923, 15.155], [8.92, 5.483, 12.792], [6.137, 1.463, 14.724], [9.307, 0.687, 16.168], [0.299, 7.771, 10.799], [1.301, 7.992, 13.472], [5.533, 5.458, 14.406], [2.437, 2.834, 16.14], [4.051, 4.454, 15.927], [8.545, 2.709, 16.212], [2.235, 7.729, 15.431], [6.272, 5.843, 16.781], [2.353, 1.111, 14.854], [4.63, 5.996, 12.589], [9.718, 4.778, 16.172]]}, "run_times": ["melt and quench of 2 cells with the learned potential PET-MAD, 64 runs (164 atoms): 2,551 to 5,134 s each on 4 vCPUs (AMD EPYC, Intel Xeon).", "r²SCAN relaxation, 128 runs (164 atoms): 140 to 786 s each on 16 vCPUs (AMD EPYC, Intel Xeon).", "HSE06 single point, 4 runs (164 atoms): 558 to 772 s each on 16 vCPUs (AMD EPYC)."]}